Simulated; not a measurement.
{"step": "MoO2Br2* → MoOBr2* + O*", "face": "β-Mo₂N(001)", "about": "Part of a network of reactions for the thermal atomic layer deposition of Mo2N on itself. The slab was cut from the crystal at rev-vdW-DF2's lattice (a = 4.244, c = 7.987 Å), and is 10.3 Å thick, with its lowest 67% of atoms held and Mo and N outermost. In rev-vdW-DF2 it had the lowest surface energy of 12 endings with the film's own formula, of 8 low-index faces that aren't polar, each in its smallest cell. In rev-vdW-DF2's tests of this slab with Cl, CO and an adatom, a finer k-mesh than the energies' moved an energy of adsorption by up to 0.03 eV (1.3%), a wider cell (where the site was the same) by 0.01 eV (0.4%), and more held layers by 0.01 eV (0.6%), where the percentages are of those energies' mean size. In rev-vdW-DF2 3.5% of the bulk crystal's phonon modes are imaginary, down to 125i cm⁻¹, so it may distort, though this slab didn't. By that functional's static energies this ending would take up more N wherever the film is stable, so a lone fragment here binds to a face that would probably be partly covered. Vibrations are taken on a rigid slab, so by the reduced mass the stretch of a bond to one of its N, other than H's, can be a quarter or more too low. The film is taken to be this form of the crystal, though it may grow in another, or be amorphous.", "method": "Plane-wave PAW DFT in our DFT code. rev-vdW-DF2 made the structures and vibrations, from starts that learned potentials proposed, and r²SCAN+rVV10, optB88-vdW and RPBE are single points on those structures. optB88-vdW is close kin to rev-vdW-DF2, so their agreement shows little, and RPBE has no dispersion, so it binds large fragments too weakly. A star marks what is adsorbed. Each fragment is alone in its cell on a clean face, where a film that grows is crowded and rough. Energies are electronic, with no zero-point energy unless they say so. The slab is Mo72N36, with its lowest 72 atoms held, in a cell of 1.08 nm² by 25 Å, with a dipole correction. Its k-mesh is 2×2 shifted for structures and 3×3 shifted for energies, which are extrapolated from a Gaussian smearing of 0.2 eV. Each energy had a search for lower electronic states. rev-vdW-DF2's also tested for a magnet, and the other methods have spin only where it found one. Wavenumbers are with the slab held still, so by the reduced mass the stretch of a bond to one of its atoms is too low, by up to about half where that atom is much the lighter. Reactants and products are each at their lowest found, and apart, from runs that aren't among those timed here. For a metal complex that any cycle doses, a whole silane, H2, O2, O3 and N2O, that is only among the forms in which it lands from the gas. Free molecules and solids were relaxed in rev-vdW-DF2 too, in cells and meshes of their own, and each method has one cutoff for them and the slab. Atoms count as bonded within 1.22 times the sum of their covalent radii plus 0.1 Å, and hollows of different stacking aren't told apart.", "search": "The learned potential PET-MAD began 18 scans and 40 guesses with the bonds half made, and refined the lowest, which it also tried at 24 other places. Another learned potential climbed from 32 copies of the lowest tops. DFT tried 4 of the lowest paths, and a lower one may exist. Moves between sites and conformers are taken to be faster than the step. One calculator jumped between all these structures, which is the likely cause of any warning on its trajectory's energy.", "known_errors": ["Against 15 barriers of small molecules on Ru, Rh, Ir and NiAl, derived from measurements (three are those of functionals that match molecular beams, one of them RPBE), the mean absolute error was 0.41 eV (46% of the mean size) in rev-vdW-DF2, 0.50 (55%) in r²SCAN+rVV10, 0.35 (39%) in optB88-vdW and 0.16 (18%) in RPBE. On average rev-vdW-DF2 put the 7 from the gas 0.56 eV (77%) too low, the 5 splittings on the surface 0.29 eV (31%) too low and the 3 recombinations 0.28 eV (22%) too high. In rev-vdW-DF2, 29 differences between them of over 0.2 eV (0.87 on average) were 58% off, and 86% had the right sign. So rev-vdW-DF2 missed our pass mark (0.2 eV and 25%, with differences under 50% off and 85% right in sign). RPBE met it. Trends between faces are barely tested. No measured case had a halogen, a precursor or a large ligand, or was on Mo or a silicide.", "In all 26 whole reactions that were checked against tabulated enthalpies (of metal halides, carbonyls and RuO₄), all four methods put the way from the gaseous precursor to the film too far uphill, by a mean 1.6 to 1.9 eV a molecule (47% to 57% of the mean size). Their spread doesn't show this error, and how it's shared among the steps is unknown.", "A random 162 steps were searched again on PET-MAD alone, about three times as hard and from another seed. In rev-vdW-DF2 its top was over 0.1 eV lower (about 14% of a typical barrier) in 24, and that much higher in 11. Only 10 of the lower ones were converged saddles that lead to the products, and those were at most 0.5 eV lower.", "As a test of the program alone, VASP made r²SCAN+rVV10 single points on the same structures for 1099 steps of smaller fragments without spin. Its barriers differed from our DFT code's by a mean 0.004 eV (0.6% of their mean size), and by at most 0.03."], "outcome": "The top is a saddle that was converged on DFT's forces, with a negative curvature along its mode. DFT relaxations from its two sides gave the structures before and after it. Those could stop at 0.05 eV/Å, so either may be a shelf and no true minimum.", "top_above_the_reactants_eV": {"rev-vdW-DF2": 1.61, "r²SCAN+rVV10": 1.64, "optB88-vdW": 1.59, "RPBE": 1.6, "range": "0.05 eV, 3% of their mean size (0.05 eV without RPBE)"}, "top_above_the_free_molecule_eV": {"rev-vdW-DF2": -3.9, "r²SCAN+rVV10": -4.49, "optB88-vdW": -3.94, "RPBE": -2.02, "range": "2.47 eV, 69% of their mean size (0.59 eV without RPBE)", "signs": "agree"}, "reaction_energy_eV": {"rev-vdW-DF2": 1.3, "r²SCAN+rVV10": 1.44, "optB88-vdW": 1.3, "RPBE": 1.35, "range": "0.14 eV, 10% of their mean size (0.14 eV without RPBE)", "signs": "agree"}, "rates": {"about": "By transition-state theory, at kT/h over the highest in free energy of the top and the two sides, with no tunnelling, diffusion or count of equivalent paths. Where two fragments meet, a constant is per site, and is to be multiplied by both coverages. The adsorbate's atoms vibrate harmonically on a rigid slab, with imaginary modes and those under 50 cm⁻¹ raised to that, which understates the entropy of what is loosely bound.", "°C": [200, 300, 400], "forward": {"rev-vdW-DF2_zero_point_change_to_the_top_eV": -0.03, "rev-vdW-DF2_prefactor_over_the_top_at_300_°C_per_s": "2.2e+13", "log10_rate_constant_per_s": {"rev-vdW-DF2": [-3.5, -0.5, 1.6], "r²SCAN+rVV10": [-3.8, -0.8, 1.4], "optB88-vdW": [-3.3, -0.3, 1.7], "RPBE": [-3.4, -0.4, 1.7], "range": [0.5, 0.5, 0.3], "range_without_RPBE": [0.5, 0.5, 0.3]}}, "backward": {"rev-vdW-DF2_zero_point_change_to_the_top_eV": 0.0, "rev-vdW-DF2_prefactor_over_the_top_at_300_°C_per_s": "4.0e+12", "log10_rate_constant_per_s": {"rev-vdW-DF2": [9.3, 9.9, 10.3], "r²SCAN+rVV10": [10.5, 10.9, 11.1], "optB88-vdW": [9.5, 10.1, 10.5], "RPBE": [10.0, 10.4, 10.8], "range": [1.2, 1.0, 0.8], "range_without_RPBE": [1.2, 1.0, 0.8]}}, "from_the_gas": {"about": "Of an ideal gas that is trapped at every collision, and then either leaves or takes this step, on 15 sites a nm².", "collisions_per_site_and_s_at_10_Pa": [4800.0, 4300.0, 4000.0], "log10_chance_per_collision": {"rev-vdW-DF2": [0.0, 0.0, 0.0], "r²SCAN+rVV10": [0.0, 0.0, 0.0], "optB88-vdW": [0.0, 0.0, 0.0], "RPBE": [0.0, 0.0, 0.0], "range": [0.0, 0.0, 0.0], "range_without_RPBE": [0.0, 0.0, 0.0]}}}, "in_rev-vdW-DF2": {"apart": {"MoO2Br2*": "Mo to 4 Mo; Br to 1 Mo (×2); O to 1 Mo (×2)", "MoOBr2*": "Mo to 4 Mo; Br to 1 Mo (×2); O to 1 Mo", "O*": "O to 3 Mo"}, "along_the_path": {"before": {"eV_against_the_top_on_the_structures_mesh": -1.61, "parting_Mo1–O5_Å": 1.85, "bonded": "Mo to 4 Mo; Br to 1 Mo (×2); O to 1 Mo (×2)"}, "top": {"eV_against_the_top_on_the_structures_mesh": 0.0, "parting_Mo1–O5_Å": 3.3, "bonded": "Mo to 4 Mo; Br to 1 Mo (×2); O to 1 Mo (×2)"}, "after": {"eV_against_the_top_on_the_structures_mesh": -1.01, "parting_Mo1–O5_Å": 4.73, "bonded": "Mo to 4 Mo; Br to 1 Mo; Br to 2 Mo; O to 1 Mo; O to 2 Mo"}}, "at_the_top": {"bonds_to_the_slab_Å": {"Mo1–Mo(s)": [2.59, 2.73, 2.85, 2.9], "Br2–Mo(s)": [2.63], "Br3–Mo(s)": [2.64], "O4–Mo(s)": [2.02], "O5–Mo(s)": [1.75]}, "own_bonds_Å": {"Mo1–Br2": 2.61, "Mo1–Br3": 2.67, "Mo1–O4": 1.8}, "bader_charge_e": -1.75, "bader_charges_e": {"Mo1": 1.02, "Br2": -0.5, "Br3": -0.49, "O4": -0.92, "O5": -0.86}, "work_function_eV": {"clean": 4.15, "with_it": 4.67}, "d_band_centre_of_the_bonded_atoms_when_clean_eV": -0.3, "largest_move_of_a_slab_atom_Å": 0.32, "wavenumbers_cm-1": "87i 55 65 75 93 121 133 152 177 184 211 248 412 729 764", "structure_Å": "Mo1 0.00 0.00 1.56; Br2 2.01 1.48 2.31; Br3 -1.61 1.97 2.36; O4 -1.15 -1.38 1.72; O5 2.63 -2.00 1.51; Mo(s) 1.71 1.41 -0.31; Mo(s) -1.28 -1.53 -0.30; Mo(s) -1.23 1.44 -0.20; Mo(s) 1.78 -1.61 0.03"}}, "notes": ["Past the top further bonds part, to give MoOBr* + Br* + O*, so the path doesn't end at the equation's products, and any backward rate follows only from detailed balance."], "doubts": ["Some of these results are doubtful; see the notes after them."], "notes_on_the_results": {"doubts": ["On PET-MAD the molecule broke as it landed in 100 of 112 tries, so it probably also has a faster way to split than this one."]}, "run_times": ["a search for a fragment's poses with the learned potential PET-MAD (113 atoms): 2,644 s on 16 vCPUs (Intel Xeon).", "a search for a step's saddles with the learned potential PET-MAD (113 atoms): 1,559 s on 16 vCPUs (AMD EPYC).", "rev-vdW-DF2 search for a saddle and its ends in our DFT code, with the learned potential PET-MAD choosing the steps, 2 runs (113 atoms): 1,704 to 2,021 s each on 16 vCPUs (AMD EPYC, Intel Xeon).", "rev-vdW-DF2 relaxation of a slab in our DFT code (108 atoms): 56 s on 16 vCPUs (AMD EPYC).", "rev-vdW-DF2 single point on a slab in our DFT code, with a search for lower electronic states, 3 runs (108 to 113 atoms): 35 to 1,826 s each on 16 vCPUs (AMD EPYC, Intel Xeon).", "r²SCAN+rVV10 single point on a slab in our DFT code, with a search for lower electronic states, 2 runs (108 to 113 atoms): 332 to 572 s each on 16 vCPUs (Intel Xeon).", "optB88-vdW single point on a slab in our DFT code, with a search for lower electronic states, 2 runs (108 to 113 atoms): 137 to 247 s each on 16 vCPUs (Intel Xeon).", "RPBE single point on a slab in our DFT code, with a search for lower electronic states, 2 runs (108 to 113 atoms): 180 to 194 s each on 16 vCPUs (Intel Xeon).", "searches for saddles and their ends with a learned potential, and not DFT (113 atoms): 23 s on one shared H100.", "rev-vdW-DF2 force constants of an adsorbate by finite differences in our DFT code (113 atoms): 996 s on 16 vCPUs (Intel Xeon)."]}